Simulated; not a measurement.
{"formula": "MnFeAl12", "space_group": "Amm2", "property": "surface energy and work function", "of": {"face": "(0 1 0)", "termination": "4 Al, with MnFeAl4 at 1.33 Å beneath it as cut"}, "method": {"name": "r²SCAN on a slab", "program": "dft", "known_error": "In our r²SCAN tests on four faces of Fe and Ni, work functions were 0.25 to 1.0 eV too low, and Fe's mean surface energy matched measurement; other magnets' are untested."}, "notes": ["The slab was started in the crystal's magnetic order, and no other was tried at the face.", "The surface stress is rough: in our test on one face of a metal, it went from 0.8 to 1.9 N/m with the mesh and the thickness.", "The moments are sizes, for each element's outermost atoms, however deep those lie. Each is within a sphere whose radius is about 0.4 of its atom's shortest bond, so a change in that bond at the face changes the value by that alone.", "The cut breaks 43.0 Al–Al (2.73 to 2.86 Å), 3.6 Fe–Al (2.60 Å) and 3.6 Mn–Al (2.61 Å) bonds per nm², for the two new faces together.", "The slab is bare and stoichiometric. A learned potential (PET-OMat) chose its cut and starting positions, from which r²SCAN relaxed it. A reconstruction may have been missed, and no other thickness was tried.", "The remaining notes are on the crystal's structure and ground state.", "r²SCAN puts the magnetic metals Cr, Fe and Co too low in energy beside many of their compounds, so one that has been made can seem unstable, most of all where that element is among its competing phases.", "r²SCAN can give a metal moments that are too large, or that the real one lacks, and can choose the wrong order."], "structure": {"cell": {"a": 8.72, "b": 7.449, "c": 6.405}, "sites": [["Mn", "2a", 0, 0, 0], ["Fe", "2b", 0.5, 0, 0.0773], ["Al", "4c", 0.1507, 0, 0.6819], ["Al", "4c", 0.3488, 0, 0.3909], ["Al", "4d", 0, 0.1827, 0.3279], ["Al", "4e", 0.5, 0.1828, 0.7484], ["Al", "8f", 0.2513, 0.1752, 0.0359]], "relaxed_in": "r²SCAN", "starting_structure": "a calculated one from the Materials Project", "slab": {"atoms": 56, "thickness_A": 14.9, "surface_cell": {"a": 6.4, "b": 8.72, "gamma": 90.0}}}, "values": {"surface_energy_J_per_m2": 1.28, "work_function_eV": 3.93, "tensile_surface_stress_averaged_over_directions_N_per_m": 0.6, "outer_atoms_move_out_from_slab_middle_A": {"Al": {"least": -0.24, "greatest": -0.08}}, "moment_within_spheres_of_topmost_atoms_μB": {"Mn": 2.02, "Fe": 0.91}, "their_moment_within_spheres_in_the_crystal_μB": {"Mn": 1.01, "Fe": 0.54}}, "ground_state": {"method": "r²SCAN", "program": "dft", "energy_above_hull_meV_per_atom": 8, "magnetic_order": "antiferromagnetic"}, "run_times": {"this_property": ["The learned potential PET-OMat, first guess at the structure, which DFT may not use (28 atoms): 7 s on 4 vCPUs (AMD EPYC).", "The learned potential PET-OMat, screening and relaxations of candidate slabs, 4 runs: from 46 s (at most 96 atoms, 1 face) to 3.1 min (at most 200 atoms, 4 faces) on 16 vCPUs (AMD EPYC), summing to 7.5 min.", "r²SCAN relaxation in a fixed cell, 5 runs (spin-polarised, cell with vacuum, 5 steps): from 84 s (56 atoms, 30 k-points) to 3.0 min (84 atoms, 20 k-points) on 16 vCPUs (AMD EPYC), summing to 11 min.", "r²SCAN single point, 8 runs (spin-polarised): from 60 s (28 atoms, 576 k-points) to 8.0 min (84 atoms, 42 k-points, cell with vacuum) on 16 vCPUs (AMD EPYC), summing to 22 min.", "Together these used 11 vCPU-hours.", "These runs were for 5 cuts of its faces together."]}}